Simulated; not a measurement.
{"formula": "RbUOCl4", "space_group": "C2/m", "property": "refractive index and optical absorption", "method": {"name": "r²SCAN+rVV10 by independent particles, moved to HSE06's gap, without excitons, local fields, phonons or spin–orbit coupling", "program": "dft", "known_error": "We have no test on magnets, and in our tests on 54 other crystals with direct gaps over 1.2 eV, it missed the refractive index measured below the gap by 3% on average."}, "notes": ["Spin–orbit coupling, which is left out, splits a partly filled f shell, and may change the gap and this spectrum markedly.", "The onsets share the error of HSE06's gap. We have no test on such magnets, and in our tests on four magnetic dioxides of actinides HSE06 missed the measured gap by 0.3 eV on average.", "The remaining notes are on the crystal's structure and ground state.", "A partly filled 5f shell has several states in r²SCAN, and a calculation can end in one that is up to 0.1 eV per atom above the lowest, with another gap and another ranking of the magnetic orders.", "The ground state's moments on uranium are the spins alone, without the orbital moments that spin–orbit coupling brings. The real moments on uranium, and their order, may be quite different, or they may vanish.", "r²SCAN puts the filled 5f levels of uranium too high and the empty ones too low, so the real gap may be much wider than r²SCAN's, as it was by 1.5 to 2 eV in our tests of three dioxides.", "With spin–orbit coupling a gap in r²SCAN+rVV10 is usually too narrow, so it needn't be nearer the real one than the gap without.", "r²SCAN+rVV10 can choose the wrong magnetic order, or give one to a crystal that really has none."], "caution": "Some of these results are doubtful; see the notes after them.", "structure": {"cell": {"a": 12.193, "b": 4.123, "c": 7.844, "beta": 109.39}, "sites": [["Rb", "2a", 0, 0, 0], ["U", "2d", 0, 0.5, 0.5], ["O", "2c", 0, 0, 0.5], ["Cl", "4i", 0.3454, 0, 0.1812], ["Cl", "4i", 0.3519, 0, 0.6691]], "relaxed_in": "r²SCAN+rVV10", "starting_structure": "a guess, made by putting other elements into another crystal's structure, and relaxing or resizing it with learned potentials"}, "values": {"refractive_index_at_long_wavelengths": 1.78, "electronic_permittivity": 3.18, "refractive_index_at_589_nm": 1.82, "refractive_index_at_589_nm_by_polarisation": {"along b": 1.79, "nearly perpendicular to the bc plane": 1.8, "at 4° from c": 1.86}, "birefringence_at_long_wavelengths": 0.059, "birefringence_at_589_nm": 0.068, "abbe_number": 35, "onset_of_direct_absorption_at_1_per_μm_eV": 5.14, "onset_above_band_gap_eV": 1.34, "onset_of_direct_absorption_at_10_per_μm_eV": 5.36, "direct_absorption_at_589_nm_per_μm": 0, "efficiency_of_an_ideal_solar_cell_0.5_μm_thick_by_direct_absorption_percent": 0.0}, "ground_state": {"method": "r²SCAN+rVV10", "program": "dft", "energy_above_hull_meV_per_atom": 0, "magnetic_order": "antiferromagnetic"}, "notes_on_the_results": {"notes": ["Every transition is moved up by 2.24 eV, which makes the least direct gap 3.82 eV, as in HSE06. The band gap in HSE06 is 3.80 eV, and without phonons nothing is absorbed between the two.", "The transition across r²SCAN+rVV10's least direct gap is forbidden or nearly so: its Kane energy 2|p|²/m is under 0.01 eV. No transition at that point up to 3.0 eV higher has a mean Kane energy of 1 eV.", "Direct absorption that is under 1 per μm, but can still matter in a thick piece, begins at the least direct gap of 3.82 eV.", "Some polarisation reaches 1 per μm at 4.92 eV, but from 4.95 to 5.11 eV none does, and only at 5.26 eV do they all. The first polarisation lies along b and the last nearly perpendicular to the ac plane, 4° apart. In between, the strongest absorption falls back to 0.09 per μm, at 5.07 eV.", "Up to 11 eV, the mean ε₂, smoothed by 0.1 eV, has peaks of 3.3 at 5.8 eV, 2.6 at 7.3 eV, 2.1 at 8.2 eV and 2.7 at 9.1 eV.", "The shift exceeds the gap that it corrects, so the strength of the absorption near the edge is uncertain. Where that absorption is strong, the index is uncertain too, even at long wavelengths. In a magnet one shift for all transitions is crude, and those within an ion's own shell, which colour many such crystals, are missing. With uranium, spin–orbit coupling could lower the edge by anything from almost nothing to about 1.2 eV, and no value from this spectrum is corrected for that. If p, d or f levels of uranium form a band edge, spin–orbit coupling mixes them, which can brighten a weak or forbidden transition, though not one that parity forbids, and can shrink the spread between polarisations. r²SCAN+rVV10 misplaces the f levels of uranium, so the transitions from or to them are unreliable.", "A weaker band lies below the main absorption, and the onset at 1 per μm may be either's.", "The remaining notes are on the crystal's structure and ground state.", "The crystal's strongest bonds, judged by their lengths, formed layers before its relaxation, and now form a three-dimensional network."]}, "run_times": {"this_property": ["HSE06 single point with band energies, 2 runs (14 atoms, 24 k-points, bands at 4 k-points, spin-polarised): 4.6 to 6.2 min each on 16 vCPUs (AMD EPYC).", "PBEsol+U single point, 2 runs (14 atoms, 8 k-points, spin-polarised): 16 to 18 s each on 4 vCPUs.", "PBEsol+U search for the lowest filling of the orbitals (14 atoms, 8 k-points, spin-polarised, light settings): 35 s on 4 vCPUs (AMD EPYC).", "r²SCAN+rVV10 single point with independent-particle optics, 2 runs (14 atoms, 120 k-points, spin-polarised): 55 s (1 k-point for the optics, 50 empty bands) and 14 min (91 empty bands, k·p interpolation between the k-points) on 16 vCPUs (AMD EPYC).", "Together these used 6.9 vCPU-hours."]}}